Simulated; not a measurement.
{"material": "amorphous Ge₃₈Sb₂₅Se₃₇", "family": "infrared chalcogenide glasses", "design": {"base": "Se", "second": "Ge", "second_percent": 38, "third": "Sb", "third_percent": 25, "fourth": null, "fourth_percent": 0}, "nominal_atomic_percent": {"Ge": 38.0, "Sb": 25.0, "Se": 37.0}, "method": "One cell of this glass, which learned potentials quenched from the melt and DFT then relaxed. One cell's values scatter about the glass's. The melts were cooled under a load, which was chosen to bring six trial glasses near their measured densities. So fast a quench leaves more disorder than a real glass has, and the composition may really crystallise or unmix. VASP then calculated the cells in r²SCAN+rVV10 at one k-point, without spin. A learned potential proposes how the ions follow a strain or a field, and directions in which it slides are pinned. That can leave one cell's modulus a fifth too high. The moduli are Voigt's averages, an upper bound. Neighbours are counted within 0.4 Å of the sum of their covalent radii but not across four-membered rings, and their means are over the atoms. The mean bond length averages each kind of bond's median. The formation energy is from the elements' crystals and molecules, with no correction. The electrons' responses are plain r²SCAN's. The spectrum is of independent electrons on a finer mesh, with the empty bands raised by HSE06's shift. Tauc's line is fitted where α is 100,000 to 400,000 per cm. The index is at 1550 nm, from that spectrum alone. The index leaves out the defects' absorption, below the Tauc gap or under 0.25 eV in r²SCAN. A nearly gapless cell's index can be a fifth from the others'.", "check_against_measurements": {"summary": "Against measurements on chalcogenide films and glasses, this method's mean error, and its root-mean-square error in a change, were: density 3% low and 4% (32 cases, and 1 with no value); Young's modulus 14% low and 20% (32 cases); index 7% high and 11% (18 cases); dielectric constant κ 4% high and 24% (8 cases, and 2 with no value); Tauc gap 22% low and 29% (27 cases). Over amorphous materials of all sorts, they were 1% high and 2% for 50 bond lengths, and 1% high and 13% for 53 coordination numbers. Between like materials the Tauc gap did no better than predicting no change. There were too few cases to judge dielectric constant κ. No formation energy or thermal conductivity was compared.", "properties": {"density": {"bar": "met", "least_change_taken_as_resolved": "10%"}, "Young's modulus": {"bar": "missed, with an error in a change of 20%, against a bar of 13% and 44% for predicting no change", "least_change_taken_as_resolved": "22%"}, "refractive index": {"bar": "missed, with an error in a change of 11%, against a bar of 3.5% and 22% for predicting no change", "least_change_taken_as_resolved": "13%"}, "mean bond length": {"bar": "missed, with an error in a change of 2.7% among films, against a bar of 2% and 22% for predicting no change", "least_change_taken_as_resolved": "4%"}, "mean coordination number": {"bar": "missed, with an error in a change of 13% (15% among films), against a bar of 10% and 69% for predicting no change", "least_change_taken_as_resolved": "17%"}}, "failed": {"Tauc gap, between like materials": "an error in a change of 29%, against a bar of 9% and 24% for predicting no change"}}, "atoms_in_the_cell": {"Ge": 37, "Sb": 24, "Se": 36}, "density_g_per_cm3": 5.247, "youngs_modulus_gpa": 36.317, "mean_coordination": 3.072, "mean_bond_length_angstrom": 2.578, "formation_energy_ev_per_atom": -0.054, "bulk_modulus_gpa": 24.751, "shear_modulus_gpa": 14.464, "failures": [], "structure_from_the_learned_potential": {"cubic_cell_side_angstrom": 13.928, "positions_angstrom": {"Ge": [[3.993, 3.531, 4.511], [8.578, 0.263, 2.293], [5.824, 11.296, 9.455], [10.574, 9.128, 5.258], [10.987, 13.045, 5.725], [1.202, 8.486, 5.366], [5.106, 1.274, 7.128], [11.023, 4.56, 10.175], [3.431, 7.321, 3.154], [12.551, 0.671, 2.097], [4.725, 4.63, 13.526], [1.788, 1.286, 8.394], [3.036, 3.854, 1.345], [8.147, 8.869, 5.483], [7.424, 12.277, 12.543], [2.406, 9.513, 10.012], [13.395, 10.487, 2.845], [7.588, 4.515, 11.288], [11.797, 0.943, 9.555], [0.592, 12.022, 4.546], [7.861, 7.609, 3.419], [0.708, 12.767, 10.808], [4.064, 5.383, 11.177], [11.952, 4.698, 12.445], [10.437, 0.847, 7.403], [11.604, 10.823, 6.701], [2.264, 5.35, 4.356], [8.765, 4.859, 0.541], [5.745, 6.447, 2.826], [12.953, 0.015, 4.471], [9.128, 12.507, 4.145], [11.088, 8.524, 11.641], [4.287, 12.639, 10.961], [8.01, 0.359, 7.615], [0.934, 5.791, 10.57], [4.679, 0.767, 1.628], [7.675, 11.84, 7.799]], "Sb": [[11.228, 3.105, 6.25], [9.949, 2.837, 3.633], [11.969, 6.891, 5.181], [6.992, 11.224, 5.284], [4.641, 9.001, 13.527], [9.919, 10.734, 8.794], [9.062, 8.738, 1.279], [12.431, 7.095, 13.515], [8.343, 5.074, 6.916], [10.635, 10.517, 3.035], [11.102, 12.254, 11.06], [0.669, 13.541, 0.632], [6.979, 7.493, 7.335], [0.428, 3.651, 12.189], [9.448, 5.625, 4.356], [3.281, 12.607, 4.447], [0.415, 10.634, 6.879], [13.818, 7.837, 3.089], [13.612, 7.497, 8.837], [5.528, 10.596, 1.909], [12.159, 3.382, 1.878], [13.914, 2.132, 5.809], [9.074, 8.135, 9.733], [10.823, 6.411, 8.285]], "Se": [[3.543, 12.357, 1.656], [13.26, 0.252, 12.397], [0.273, 3.982, 3.927], [3.127, 1.338, 3.678], [6.958, 10.259, 11.37], [7.715, 11.758, 0.979], [1.067, 4.944, 0.42], [2.625, 7.356, 11.569], [9.093, 3.134, 10.06], [10.504, 3.165, 13.639], [6.07, 4.126, 3.427], [6.819, 0.843, 5.544], [4.44, 9.616, 8.591], [10.656, 13.522, 1.141], [6.018, 5.496, 9.819], [6.046, 6.611, 0.44], [13.711, 13.612, 8.487], [3.077, 1.794, 0.047], [12.774, 3.212, 9.192], [5.57, 13.733, 12.622], [3.477, 9.136, 4.734], [2.988, 10.924, 12.096], [10.654, 6.576, 1.445], [6.574, 3.166, 12.966], [2.66, 4.505, 9.477], [13.087, 9.367, 10.561], [10.475, 10.487, 12.864], [8.827, 6.189, 12.359], [9.015, 13.718, 11.55], [2.59, 8.239, 1.133], [1.74, 6.39, 6.472], [4.305, 3.461, 6.869], [13.791, 11.028, 0.595], [3.36, 13.547, 7.238], [6.369, 1.268, 9.133], [2.656, 0.484, 10.762]]}}, "structure_relaxed_by_dft": {"cubic_cell_side_angstrom": 13.881, "positions_angstrom": {"Ge": [[4.175, 3.45, 4.084], [8.514, 0.19, 2.244], [5.789, 11.467, 9.522], [10.461, 9.101, 5.377], [10.888, 13.029, 5.775], [1.19, 8.333, 5.438], [5.038, 1.339, 7.091], [11.034, 4.713, 9.956], [3.46, 7.247, 3.108], [12.524, 0.546, 2.133], [4.894, 4.783, 13.363], [1.818, 1.283, 8.501], [3.109, 4.307, 1.279], [7.995, 8.924, 5.459], [7.278, 12.336, 12.667], [2.419, 9.43, 9.855], [13.286, 10.314, 2.92], [7.788, 4.362, 11.249], [11.812, 1.138, 9.536], [0.405, 11.742, 4.701], [7.914, 7.732, 3.324], [0.63, 12.682, 10.813], [4.362, 5.44, 11.005], [12.059, 4.935, 12.182], [10.445, 0.989, 7.365], [11.399, 10.802, 6.858], [2.483, 5.283, 4.428], [8.98, 4.887, 0.497], [5.827, 6.57, 2.7], [12.913, 13.821, 4.527], [9.088, 12.466, 4.166], [10.861, 8.565, 11.3], [4.21, 12.662, 11.087], [8.016, 0.545, 7.623], [1.211, 5.654, 10.318], [4.355, 1.26, 2.707], [7.653, 11.987, 7.871]], "Sb": [[11.294, 3.207, 6.121], [10.039, 2.871, 3.518], [11.882, 6.839, 5.36], [6.882, 11.366, 5.35], [4.645, 8.959, 13.406], [9.594, 10.417, 8.868], [9.228, 8.72, 1.173], [12.446, 7.419, 13.188], [8.197, 4.93, 6.745], [10.578, 10.439, 3.099], [10.767, 12.31, 10.846], [0.643, 13.419, 0.609], [6.478, 7.264, 6.84], [0.52, 3.703, 12.032], [9.453, 5.637, 4.27], [3.073, 12.195, 4.454], [0.234, 10.397, 7.031], [13.693, 7.654, 3.183], [13.522, 7.111, 8.741], [5.553, 10.342, 1.973], [12.349, 3.27, 1.81], [0.082, 2.123, 5.769], [7.828, 7.903, 9.319], [10.142, 6.569, 8.22]], "Se": [[3.609, 11.973, 1.857], [13.079, 0.155, 12.368], [0.379, 4.021, 3.911], [2.201, 0.654, 3.764], [6.923, 10.339, 11.448], [7.718, 11.668, 1.085], [1.054, 5.113, 0.252], [2.822, 7.287, 11.375], [9.29, 3.001, 10.029], [10.745, 3.27, 13.456], [6.342, 4.372, 3.391], [6.793, 0.892, 5.524], [4.531, 9.749, 8.519], [10.614, 13.442, 1.102], [6.345, 5.386, 9.603], [6.244, 6.733, 0.293], [13.667, 13.602, 8.502], [3.213, 1.996, 0.637], [12.843, 3.408, 8.975], [5.331, 13.63, 12.937], [3.469, 8.985, 4.796], [2.894, 10.813, 11.987], [10.81, 6.584, 1.369], [6.576, 3.11, 12.852], [3.026, 4.236, 9.477], [13.333, 8.843, 10.702], [10.654, 10.562, 12.717], [8.961, 6.149, 12.211], [8.812, 13.823, 11.641], [2.622, 8.154, 1.084], [1.818, 6.289, 6.585], [4.188, 3.441, 6.516], [13.836, 10.859, 0.704], [3.395, 13.518, 7.399], [6.326, 1.448, 9.103], [2.545, 0.506, 10.937]]}}, "run_times": ["melt and quench on a learned NEP in LAMMPS, and an anneal on PET-MAD-S 1.6, 6 runs (97 to 103 atoms): 874 to 1,214 s each on 4 vCPUs (AMD EPYC).", "r²SCAN+rVV10 relaxation in VASP, 6 runs (97 to 103 atoms): 571 to 1,539 s each on 16 vCPUs (AMD EPYC, Intel Xeon).", "r²SCAN response to a field in VASP (97 atoms): 1,852 s on 16 vCPUs (AMD EPYC).", "r²SCAN+rVV10 force constants in VASP (97 atoms): 442 s on 16 vCPUs (AMD EPYC).", "r²SCAN+rVV10 elastic constants in VASP, 6 runs (97 to 103 atoms): 637 to 1,328 s each on 16 vCPUs (AMD EPYC, Intel Xeon).", "HSE06 levels in VASP, 4 runs (97 to 103 atoms): 144 to 189 s each on 16 vCPUs (AMD EPYC).", "r²SCAN optical spectrum in VASP, 4 runs (97 to 103 atoms): 322 to 440 s each on 16 vCPUs (AMD EPYC, Intel Xeon).", "r²SCAN response to a field in VASP, with no result, 3 runs: 80 to 9,839 s each on 16 vCPUs (AMD EPYC)."]}